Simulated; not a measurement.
{"film": "amorphous In–Ga–Zn oxide (In:Ga:Zn = 5:1:3)", "defect": "one added H", "method": "Plane-wave PAW DFT in VASP 6.6.1, with the potentials In_d, Ga_d_GW, Zn, O and H, at 450 eV, in a periodic amorphous cell of about 72 metal atoms, made self-consistent at the one k-point (¼, ¼, ¼). Each run begins with a rough one in PBEsol, which in a charged cell gives a BRMIX warning, as it starts from neutral atoms. Every run is a single point at a structure that r²SCAN relaxed in our DFT code, in a cell that a learned potential had quenched. A defect's structure is a minimum from a search about one site. It needn't be the lowest there, nor its charge the stable one. The cell has one defect for about 100 O, and a uniform background cancels any charge. Its O are matched to the perfect film's by the least movement, which also names any vacant site, and a distance from the defect is from the nearest of that site and its H. r²SCAN and LAK are meta-GGAs, and HSE06 is a screened hybrid. A shift is a core electron's binding energy, as XPS sees it, less its element's mean in the perfect cell. An initial-state shift has no hole, and is that of the depth of r²SCAN's 1s level, for the metals too. A shift with the hole comes from the cost in total energy of taking an electron from one atom's O 1s, In 3d, Ga 2p or Zn 2p shell and out of the cell, while the valence electrons relax, without spin, and the atoms and the other core electrons are held. That cost less the 1s level's depth is set against its mean over eight O, or two atoms of that metal, drawn at random from the perfect cell, and the difference is added to the initial-state shift. A defect's cell is aligned with the perfect one on the levels of the half of the atoms that lie furthest from the defect. The atoms described are any hydroxyl's O, the nearest metal to any H on metal and, where electrons are trapped, the nearby metal or pair of metals whose spheres gain most s electrons in r²SCAN. Beside an H, those must also match the metals that hold the electrons in our DFT code. If that leaves no O or no metal, the most changed one is added, which is that within 4 Å whose 1s level the defect moves most, up or down. In, Ga and Zn count as bonded to O within 2.65, 2.35 and 2.5 Å, and to H within 2.45, 2.2 and 2.25, and H to O within 1.3.", "film's_making": "The film is modelled by 6 cubic, periodic and stoichiometric cells of 168 atoms, with no surface and no hydrogen of their own. A learned potential cooled each from a melt, at 10 K/ps from 1,900 to 700 K, at no pressure. 2 more of this film's cells were dropped for beginning to crystallise. r²SCAN relaxed the cells to zero pressure, though a cube keeps a shear stress of about 1 GPa, and aged them: it put a vacancy (neutral, and +2) or a proton at each O, or a hydride beside each metal atom, relaxed, undid that and relaxed again, and kept any form that was over 0.04 eV lower with no O–O or metal–metal bond. A wider search can still find lower ones. A sputtered or ALD film isn't made so, and its structure may differ.", "known_errors": "An initial-state shift can have the wrong sign beside a defect: in our first 450 or so defects, r²SCAN's hole added 0.4 to 1.0 eV at a hydroxyl, and took 0.3 to 1.0 eV from a metal with trapped electrons, 0.2 ± 0.1 from a hydride's metal and 0.1 ± 0.2 from an O beside a vacancy. Beside a charged defect that was alone, with no free carriers, the shifts would be roughly 0.2 eV higher for each positive charge and lower for each negative one, which can be 100% of them, and that isn't added. The few drawn atoms leave the zero of the shifts with a hole unsure by about 0.04 eV, or 8% of a shift of 0.5 eV. In five defects' cells, a cutoff of 600 eV or four k-points moved r²SCAN's shifts by at most 0.01 eV, or 2% of their mean size. Between gases, such shifts were within about 5% of those of PySCF with all electrons, though each metal had only two or three gases. No larger cell was tried, and no second code has repeated a film.", "lab_check": "Against hydroxyls' measured O 1s shifts in eight crystalline hydroxides and oxyhydroxides, r²SCAN's were 14% (0.16 eV) off on average, mostly too small, which passes our bar of 25%. LAK's and HSE06's were 12% off. In amorphous InGaZnO₄, ZnGa₂O₄ and ZnAl₂O₄, seven separations of O 1s from a metal's line, less the same in that metal's own oxide, were 92% (0.23 eV) off in r²SCAN, which misses that bar, though the sources themselves scatter by 0.1 to 0.3 eV. The shifts of metal–metal bonds in GaSe and InSe had the right sign and were 33% too small, but are too few for a test. No shift at a vacancy or a hydride was checked.", "series": "XPS shifts: added H atoms in amorphous In–Ga–Zn oxide (In:Ga:Zn = 5:1:3)", "cell": {"name": "cell 2, site 113", "atoms_with_no_defect": "In40 Ga8 Zn24 O96", "side_Å": 12.97, "film's_density_g/cm³": 6.31}, "charge": "+1", "hydrogen_is": "a hydroxyl", "atoms_within_4_Å_of_the_defect_or_described_below,_by_their_numbers_in_this_cell,_xyz_in_Å": "H 168: 0.00 0.00 0.00; O 108: 0.80 0.15 0.59; O 124: -1.04 -0.52 -1.21; In 39: -0.35 -2.40 -0.58; In 24: 0.56 2.50 -0.02; In 7: 2.49 -0.92 -0.35; In 5: -0.02 -0.62 2.64; O 139: -1.76 0.47 2.13; O 96: 0.81 1.91 -2.00; O 132: -0.63 -2.36 1.70; In 3: 0.08 0.06 -3.01; O 72: 1.21 -1.72 -2.19; O 100: -1.59 2.59 -0.03; In 10: -2.76 0.58 -1.78; O 113: 1.53 -3.03 0.32; O 129: 3.32 0.90 -1.07; Zn 61: -2.19 2.37 1.79; O 143: 0.50 1.15 3.62; O 98: -1.54 1.48 -3.29; O 148: 1.03 3.44 1.72", "about_this_form": ["A wider search in r²SCAN has since found a lower form at this site and charge."], "atoms": [{"line": "O 1s of atom 108", "is": "a hydroxyl's O", "neighbours_(and_how_many_O_each_metal_has)": "In at 2.21 Å (6 O), In at 2.33 Å (6 O), In at 2.44 Å (5 O); H at 1.005 Å", "from_the_defect_Å": 1.01, "in_the_perfect_film": "In at 2.11 Å (6 O), In at 2.21 Å (6 O), In at 2.37 Å (6 O), In at 2.38 Å (5 O)", "moved_from_there_Å": 0.26, "initial-state_shift_in_r²SCAN_eV": 1.21, "of_which_the_change_from_the_perfect_film_eV": 0.91, "shift_with_the_hole_eV": {"r²SCAN": 1.55, "LAK": 1.71, "HSE06": 1.6}}, {"line": "In 3d of atom 39", "is": "the most changed metal within 4 Å", "neighbours": "O at 2.04, 2.10, 2.17, 2.29 and 2.34 Å; nearest metal Zn at 3.05 Å", "from_the_defect_Å": 2.49, "in_the_perfect_film": "O at 2.04, 2.12, 2.20, 2.22, 2.37 and 2.49 Å; nearest metal In at 3.05 Å", "moved_from_there_Å": 0.48, "initial-state_shift_in_r²SCAN_eV": 0.89, "of_which_the_change_from_the_perfect_film_eV": 0.46, "shift_with_the_hole_eV": {"r²SCAN": 0.78, "LAK": 0.84, "HSE06": 0.82}}], "other_atoms_within_4_Å": {"columns": "the atom (and its neighbours), its distance from the defect in Å, its initial-state shift in r²SCAN, and the change in that from the perfect film, in eV", "rows": ["O 124 (In3) 1.68 0.14 0.50", "In 24 (5 O) 2.56 0.50 0.02", "In 7 (6 O) 2.68 0.42 0.28", "In 5 (6 O) 2.71 0.22 0.18", "O 139 (In3Zn) 2.80 -0.41 -0.01", "O 96 (In3Zn) 2.88 0.19 0.06", "O 132 (In3Zn) 2.98 0.34 0.12", "In 3 (6 O) 3.02 0.03 0.31", "O 72 (In3Zn2) 3.04 0.67 0.34", "O 100 (InGaZn) 3.04 0.41 0.07", "In 10 (5 O) 3.33 0.31 0.20", "O 113 (In2GaZn) 3.41 0.76 0.25", "O 129 (In4) 3.60 -0.41 -0.02", "Zn 61 (4 O) 3.69 0.12 -0.04", "O 143 (In3Zn) 3.83 0.13 0.02", "O 98 (In2Zn2) 3.92 -0.14 0.21", "O 148 (In2Zn2, was InZn2) 3.98 -0.07 0.26"]}, "initial-state_shifts_in_r²SCAN_of_the_cell's_95_O_other_than_a_hydroxyl's": {"mean_change_from_the_perfect_film_of_the_11_within_4_Å_eV": 0.16, "greatest_eV": {"here": 1.09, "at_the_same_sites_in_the_perfect_film": 1.08}, "number_over_+0.8_eV": {"here": 3, "at_the_same_sites_in_the_perfect_film": 2}}, "rough_addition_to_the_shifts_beside_the_defect_if_it_were_alone,_with_no_background_or_free_carriers,_as_a_point_charge_in_the_film's_calculated_static_permittivity_eV": 0.18, "mean_seconds_for_one_hole_on_16_vCPUs,_with_the_last_two_starting_from_r²SCAN's_orbitals": {"the start in PBEsol": 268, "r²SCAN": 482, "LAK": 582, "HSE06": 2917}, "run_times": ["r²SCAN ground state, with core levels and field gradients, in VASP, 2 runs (168 to 169 atoms): 593 to 854 s each on 16 vCPUs (AMD EPYC, Intel Xeon).", "single points with a core hole in r²SCAN, then LAK, then HSE06, in VASP, 2 runs (169 atoms): 3,842 to 4,660 s each on 16 vCPUs (AMD EPYC).", "LAK ground state, with core levels and field gradients, in VASP (169 atoms): 904 s on 16 vCPUs (Intel Xeon).", "HSE06 ground state, with core levels and field gradients, in VASP (169 atoms): 3,194 s on 16 vCPUs (Intel Xeon)."]}